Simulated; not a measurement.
{"formula": "Ba2SiO4", "space_group": "Pnma", "property": "formation and cohesive energy", "units": {"formation energy": "eV per atom", "cohesive energy": "eV per atom"}, "notes": ["These energies are for 0 K, without zero-point motion, and without spin–orbit coupling unless their method names it.", "The starting structure is a calculated one from the Materials Project, with 28 atoms in the primitive cell.", "A method without structure_from relaxed the crystal itself. Its time sums all of its runs on this crystal, with any search of magnetic orders. A method with structure_from starts from that ground state, whose runs its time leaves out, and so does one with relaxed_again_from, which then relaxes the crystal by its own method. Runs on elements and free atoms, which many crystals share, are mostly left out too. Machines differ, so like runs' times can differ severalfold. K-points are counted before symmetry."], "calculated": {"learned potentials": [{"method": "MACE-MPA-0 (a learned potential that was trained on PBE), at its own relaxed structure and not DFT's", "program": "UPET 0.3.1; MACE 0.3.16; ASE 3.30", "values": {"formation energy": -2.912}, "vCPU_hours": 0.47, "longest_run": "The learned potentials MACE-MPA-0, PET-MAD, PET-OMat and PET-OMATPES, relaxation in each (40 atoms): 51 s on 4 vCPUs (Intel Xeon)", "time_is_shared_with": ["PET-MAD", "PET-OMATPES", "PET-OMat"]}, {"method": "PET-MAD (a learned potential that was trained on r²SCAN), at its own relaxed structure and not DFT's", "program": "UPET 0.3.1; MACE 0.3.16; ASE 3.30", "values": {"formation energy": -3.275}, "vCPU_hours": 0.47, "longest_run": "The learned potentials MACE-MPA-0, PET-MAD, PET-OMat and PET-OMATPES, relaxation in each (40 atoms): 51 s on 4 vCPUs (Intel Xeon)", "time_is_shared_with": ["PET-OMATPES", "PET-OMat", "MACE-MPA-0"]}, {"method": "PET-OMat (a learned potential that was trained on PBE), at its own relaxed structure and not DFT's", "program": "UPET 0.3.1; MACE 0.3.16; ASE 3.30", "values": {"formation energy": -2.961}, "vCPU_hours": 0.47, "longest_run": "The learned potentials MACE-MPA-0, PET-MAD, PET-OMat and PET-OMATPES, relaxation in each (40 atoms): 51 s on 4 vCPUs (Intel Xeon)", "time_is_shared_with": ["PET-MAD", "PET-OMATPES", "MACE-MPA-0"]}, {"method": "PET-OMATPES (a learned potential that was trained on r²SCAN), at its own relaxed structure and not DFT's", "program": "UPET 0.3.1; MACE 0.3.16; ASE 3.30", "values": {"formation energy": -3.29}, "vCPU_hours": 0.47, "longest_run": "The learned potentials MACE-MPA-0, PET-MAD, PET-OMat and PET-OMATPES, relaxation in each (40 atoms): 51 s on 4 vCPUs (Intel Xeon)", "time_is_shared_with": ["PET-MAD", "PET-OMat", "MACE-MPA-0"]}], "the local density approximation": [{"method": "LDA", "program": "our DFT code", "notes": ["Its PAW files were made for PBE, and in tests two programs' LDA formation energies typically differed by 0.01 eV per atom, and by 0.02 in oxides."], "values": {"formation energy": -3.343}, "vCPU_hours": 0.27, "longest_run": "Our DFT code, LDA relaxation (28 atoms, 24 k-points, 8 steps): 1.7 min on 4 vCPUs (Intel Xeon)"}], "GGAs": [{"method": "BLYP", "program": "our DFT code", "values": {"formation energy": -3.072}, "vCPU_hours": 0.41, "longest_run": "Our DFT code, BLYP relaxation (28 atoms, 24 k-points, 10 steps): 3.8 min on 4 vCPUs (Intel Xeon)"}, {"method": "PBE", "program": "VASP 6.6.1", "values": {"formation energy": -2.98}}, {"method": "PBE", "program": "our DFT code", "values": {"formation energy": -2.979}, "vCPU_hours": 0.35, "longest_run": "Our DFT code, PBE relaxation (28 atoms, 24 k-points, 7 steps): 2.6 min on 4 vCPUs (Intel Xeon)"}, {"method": "PBEsol", "program": "our DFT code", "values": {"formation energy": -3.076}, "vCPU_hours": 0.27, "longest_run": "Our DFT code, PBEsol relaxation (28 atoms, 24 k-points, 7 steps): 95 s on 4 vCPUs (Intel Xeon)"}, {"method": "PBEsol", "program": "VASP 6.6.1", "values": {"formation energy": -3.078}}, {"method": "revPBE", "program": "our DFT code", "values": {"formation energy": -2.827}, "vCPU_hours": 0.41, "longest_run": "Our DFT code, revPBE relaxation (28 atoms, 24 k-points, 8 steps): 3.0 min on 4 vCPUs (Intel Xeon)"}, {"method": "RPBE", "program": "our DFT code", "values": {"formation energy": -2.813}, "vCPU_hours": 0.31, "longest_run": "Our DFT code, RPBE relaxation (28 atoms, 24 k-points, 8 steps): 1.9 min on 4 vCPUs (Intel Xeon)"}], "GGAs with dispersion forces": [{"method": "BEEF-vdW", "program": "VASP 6.6.1", "values": {"formation energy": -3.055}}, {"method": "optB86b-vdW", "program": "VASP 6.6.1", "values": {"formation energy": -3.191}}, {"method": "optB88-vdW", "program": "VASP 6.6.1", "values": {"formation energy": -3.26}}, {"method": "PBE+D3", "program": "our DFT code", "values": {"formation energy": -3.086}, "vCPU_hours": 0.34, "longest_run": "Our DFT code, PBE+D3 relaxation (28 atoms, 24 k-points, 7 steps): 2.6 min on 4 vCPUs (Intel Xeon)"}, {"method": "rev-vdW-DF2", "program": "VASP 6.6.1", "values": {"formation energy": -3.173}}, {"method": "revPBE+D3", "program": "our DFT code", "values": {"formation energy": -3.021}, "vCPU_hours": 0.28, "longest_run": "Our DFT code, revPBE+D3 relaxation (28 atoms, 24 k-points, 6 steps): 86 s on 4 vCPUs (Intel Xeon)"}, {"method": "rVV10", "program": "VASP 6.6.1", "values": {"formation energy": -3.175}}, {"method": "vdW-DF-cx", "program": "VASP 6.6.1", "values": {"formation energy": -3.145}}, {"method": "vdW-DF2", "program": "VASP 6.6.1", "values": {"formation energy": -3.259}}, {"method": "vdW-DF3-opt2", "program": "VASP 6.6.1", "values": {"formation energy": -3.206}}, {"method": "BEEF-vdW, with its ensemble's spread", "program": "VASP 6.6.1", "relaxed_again_from": "r²SCAN", "uncertainty_of_the_calculation": {"formation energy": 0.26}, "values": {"formation energy": -3.055}}], "meta-GGAs": [{"method": "LAK", "program": "VASP 6.6.1", "values": {"formation energy": -3.252}}, {"method": "MS2", "program": "VASP 6.6.1", "values": {"formation energy": -3.083}}, {"method": "revTPSS", "program": "VASP 6.6.1", "notes": ["In our tests this functional took one or more elements, which it isn't run on, to energies that seem too low by over 0.1 eV per atom. A compound could do the same."], "values": {"formation energy": -3.064}}, {"method": "r²SCAN", "program": "our DFT code", "values": {"formation energy": -3.264, "cohesive energy": 6.14}, "vCPU_hours": 0.56, "longest_run": "Our DFT code, r²SCAN single point (28 atoms, 24 k-points, spin-polarised): 72 s on 4 vCPUs (Intel Xeon)"}, {"method": "r²SCAN", "program": "VASP 6.6.1", "values": {"formation energy": -3.266, "cohesive energy": 6.12}}, {"method": "r²SCAN", "program": "ABINIT 10.8.3", "notes": ["With this program's PAW files, the formation energies of some oxides, nitrides and fluorides lay 0.04 to 0.07 eV per atom from another program's in tests."], "values": {"formation energy": -3.243}}, {"method": "r²SCAN+D3", "program": "our DFT code", "values": {"formation energy": -3.317}, "vCPU_hours": 0.33, "longest_run": "Our DFT code, r²SCAN+D3 single point (28 atoms, 24 k-points, spin-polarised): 78 s on 4 vCPUs (Intel Xeon)"}, {"method": "r²SCAN+D4", "program": "our DFT code", "values": {"formation energy": -3.307}, "vCPU_hours": 0.41, "longest_run": "Our DFT code, r²SCAN+D4 single point (28 atoms, 24 k-points, spin-polarised): 1.8 min on 4 vCPUs (Intel Xeon)"}, {"method": "r²SCAN+rVV10", "program": "our DFT code", "values": {"formation energy": -3.331, "cohesive energy": 6.28}, "vCPU_hours": 0.54, "longest_run": "Our DFT code, r²SCAN+rVV10 relaxation (28 atoms, 24 k-points, 7 steps): 74 s on 16 vCPUs (Intel Xeon)"}, {"method": "SCAN", "program": "VASP 6.6.1", "values": {"formation energy": -3.29}}], "hybrid functionals": [{"method": "B3LYP", "program": "our DFT code", "values": {"formation energy": -3.223}, "vCPU_hours": 1.8, "longest_run": "Our DFT code, B3LYP relaxation (28 atoms, 8 k-points, 8 steps): 3.9 min on 16 vCPUs (AMD EPYC)"}, {"method": "HSE06", "program": "our DFT code", "values": {"formation energy": -3.091}, "vCPU_hours": 1.3, "longest_run": "Our DFT code, HSE06 relaxation (28 atoms, 8 k-points, 6 steps): 2.5 min on 16 vCPUs (AMD EPYC)"}, {"method": "HSE06", "program": "VASP 6.6.1", "values": {"formation energy": -3.093}}, {"method": "HSE06+D3", "program": "our DFT code", "values": {"formation energy": -3.239}, "vCPU_hours": 2.5, "longest_run": "Our DFT code, HSE06+D3 relaxation (28 atoms, 8 k-points, 6 steps): 5.6 min on 16 vCPUs (Intel Xeon)"}, {"method": "HSEsol", "program": "our DFT code", "values": {"formation energy": -3.185}, "vCPU_hours": 2.8, "longest_run": "Our DFT code, HSEsol relaxation (28 atoms, 8 k-points, 7 steps): 6.8 min on 16 vCPUs (Intel Xeon)"}, {"method": "PBE0", "program": "our DFT code", "values": {"formation energy": -3.115}, "vCPU_hours": 1.4, "longest_run": "Our DFT code, PBE0 relaxation (28 atoms, 8 k-points, 6 steps): 2.6 min on 16 vCPUs (AMD EPYC)"}, {"method": "r²SCAN0", "program": "our DFT code", "values": {"formation energy": -3.309}, "vCPU_hours": 2.6, "longest_run": "Our DFT code, r²SCAN0 relaxation (28 atoms, 8 k-points, 6 steps): 4.4 min on 16 vCPUs (Intel Xeon)"}, {"method": "r²SCANh", "program": "our DFT code", "values": {"formation energy": -3.283}, "vCPU_hours": 1.5, "longest_run": "Our DFT code, r²SCANh relaxation (28 atoms, 8 k-points, 6 steps): 2.7 min on 16 vCPUs (AMD EPYC)"}], "the RPA": [{"method": "RPA", "program": "VASP 6.6.1", "structure_from": "r²SCAN", "uncertainty_of_the_calculation": {"formation energy": 0.03, "cohesive energy": 0.05}, "notes": ["The RPA's orbitals, r²SCAN's and not PBEsol's, were chosen here partly because they matched measured energies and volumes slightly better, in tests that may have included this crystal."], "values": {"formation energy": -3.3, "cohesive energy": 5.86}}], "quantum Monte Carlo and coupled clusters": [{"method": "diffusion Monte Carlo", "program": "QMCPACK 4.4.0; Quantum ESPRESSO 7.5", "structure_from": "r²SCAN", "uncertainty_of_the_calculation": {"cohesive energy": 0.08}, "values": {"cohesive energy": 6.1}}]}, "without_a_value": [{"methods": ["AM05 in VASP"], "why": "It ran, and gave no value of this that we count. Its report says: Elemental O couldn't be calculated in AM05, so there is no formation energy."}, {"methods": ["r²SCAN-L in VASP"], "why": "Our set-up doesn't run it."}, {"methods": ["OFR2 in VASP"], "why": "Our set-up doesn't run it."}, {"methods": ["AFQMC on cohesion, on r²SCAN in our DFT code"], "why": "Our set-up doesn't run it: Its cell has over 96 electrons to be walked, which is too many for the memory that a run is given here, in the larger basis that a cohesive energy needs."}]}